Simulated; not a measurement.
{"formula": "Ag3Zn7Ga2", "space_group": "P2/m", "property": "relaxed structure and formation energy", "method": {"name": "r²SCAN", "program": "dft", "known_error": "On alloys and other crystals with few anions or none in our tests, it missed measured formation enthalpies by 0.05 eV per atom and volumes by 1.5% on average. Its competing phases and elements may have used any of our builds. Put on one zero, their energies agreed within 0.13 meV per atom in nine of ten, but about one magnetic run in fifty ended in another state."}, "notes": ["A learned potential took the relaxation's first steps, and DFT finished it. No distortion of lower symmetry was looked for, except any that an order of spins or orbitals brings, so the crystal may be unstable against one.", "The hull is built from a list of measured and predicted phases of these elements, in the same method. Most of those were relaxed by a learned potential and then loosely by DFT, which in a few left the potential's cell as it was.", "In our tests the cohesive energies of 22 transition metals missed by 0.4 eV per atom on average, and a compound carries its elements' errors in proportion.", "The states at the Fermi level are averaged over about 0.1 eV.", "A label such as Ag1 counts that element's sites, in the structure's order.", "The formation energy is relative to fcc Ag, hcp Zn and α-Ga.", "Our list of phases has no other structure of this formula, so none was compared."], "values": {"formation_energy_eV_per_atom": 0.059, "energy_above_hull_meV_per_atom": 97, "cohesive_energy_eV_per_atom": 1.99, "band_gap_eV": 0.0, "states_at_fermi_level_per_eV_per_atom": 0.24, "unenhanced_sommerfeld_coefficient_mJ_per_K2_per_mol_of_atoms": 0.56, "density_g_per_cm3": 7.95, "volume_Å3_per_atom": 16.03, "magnetic_order": "none", "dimensions_of_bonding": 3, "is_polar": false, "nearest_neighbours_Å": {"Zn–Ga": 2.53, "Zn–Zn": 2.57, "Ag–Zn": 2.64, "Ag–Ag": 2.79}, "neighbours": {"Ag1": "10 Zn (4 at 2.64, 2 at 2.81 and 4 at 2.85 Å) and 2 Ag at 2.79 Å [cuboctahedron]", "Ag2": "2 Ag at 2.79 Å, 6 Zn (2 at 2.81, 2 at 2.85 and 2 at 2.93 Å) and 4 Ga (2 at 2.92 and 2 at 3.03 Å)", "Zn1": "4 Ag at 2.64 Å and 8 Zn (4 at 2.78, 2 at 2.79 and 2 at 2.82 Å) [cuboctahedron]", "Zn2": "1 Ga at 2.53 Å, 4 Zn (1 at 2.57, 1 at 2.59 and 2 at 2.79 Å) and 6 Ag (2 at 2.81, 2 at 2.85 and 2 at 2.93 Å)", "Zn3": "8 Zn at 2.58 to 2.79 Å, 1 Ga at 2.71 Å and 1 Ag at 2.81 Å", "Zn4": "7 Zn at 2.58 to 2.82 Å, 2 Ga at 2.66 Å and 2 Ag at 2.85 Å", "Ga": "4 Zn (1 at 2.53, 2 at 2.66 and 1 at 2.71 Å), 2 Ga at 2.79 Å and 4 Ag (2 at 2.92 and 2 at 3.03 Å)"}, "lowest_mixture_of_other_formulas": [{"formula": "AgZn2", "space_group": "Fd-3m", "share_of_atoms": 0.667, "formation_energy_eV_per_atom": -0.048, "structure_is_by_analogy": true}, {"formula": "AgZn5", "space_group": "P-62m", "share_of_atoms": 0.167, "formation_energy_eV_per_atom": -0.032, "structure_is_from": "OQMD"}, {"formula": "Ga", "share_of_atoms": 0.167}], "energy_above_that_mixture_meV_per_atom": 97}, "structure": {"cell": {"a": 4.489, "b": 2.789, "c": 15.492, "beta": 97.25}, "sites": [["Ag", "1a", 0, 0, 0], ["Ag", "2n", 0.314, 0.5, 0.6171], ["Zn", "1e", 0.5, 0.5, 0], ["Zn", "2m", 0.2304, 0, 0.4584], ["Zn", "2m", 0.4187, 0, 0.1507], ["Zn", "2n", 0.0953, 0.5, 0.8454], ["Ga", "2m", 0.1297, 0, 0.2941]], "relaxed_in": "r²SCAN", "before_relaxation": {"source": "a calculated one from the Alexandria database", "space_group": "P2/m", "cell": {"a": 4.562, "b": 2.855, "c": 15.527, "beta": 96.46}, "sites": [["Ag", "1a", 0, 0, 0], ["Ag", "2n", 0.3299, 0.5, 0.6206], ["Zn", "1e", 0.5, 0.5, 0], ["Zn", "2m", 0.2302, 0, 0.4592], ["Zn", "2m", 0.406, 0, 0.1545], ["Zn", "2n", 0.1129, 0.5, 0.8472], ["Ga", "2m", 0.1072, 0, 0.2938]]}}, "notes_on_the_results": {"notes": ["No lower state came from starting with parallel spins."]}, "run_times": {"relaxation_and_ground_state": ["The learned potential PET-MAD, first guess at the structure, which DFT may not use (12 atoms): 12 s on 4 vCPUs (AMD EPYC).", "r²SCAN single point, 2 runs (12 atoms): 12 s (196 k-points, light settings) and 20 s (48 k-points, spin-polarised) on 4 vCPUs (Intel Xeon).", "r²SCAN single point, 3 runs (12 atoms): from 11 s (504 k-points) to 17 s (196 k-points, spin-polarised, light settings) on 16 vCPUs, summing to 41 s.", "r²SCAN relaxation, 2 runs (12 atoms): 20 s (196 k-points, 5 steps) and 68 s (504 k-points, 6 steps) on 16 vCPUs (Intel Xeon).", "r²SCAN single point with band energies (12 atoms, 224 k-points, bands at 339 k-points): 13 s on 16 vCPUs (AMD EPYC).", "Together these used 41 vCPU-minutes."]}}